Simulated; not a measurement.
{"material": "A free film of cubic (fluorite, Fm-3m) CeO2 with (110) faces, 8 layers of cations thick, with its lattice free, bare", "series": ["A free film of cubic (fluorite, Fm-3m) CeO2 with (110) faces, 8 layers of cations thick, bare. What changes is the strain."], "method": "Plane-wave PAW DFT in VASP 6.6.1, with static nuclei and a 600 eV cutoff, on a neutral periodic film of Ce16O32 with 14 Å of vacuum and a dipole correction. It was cut from the crystal's r²SCAN+rVV10 structure (indexed on a cell of 5.427, 5.427 and 5.427 Å at 90.0°, 90.0° and 90.0°), with a face of 5.427 × 7.675 Å at 90.0°. Energies are on a 2×1 k-mesh that is shifted off Γ. Levels are on a 2×2 one with Γ, which can miss a band's edge, and so are HSE06's energies, as differences from r²SCAN+rVV10's. One-shot HSE06 is HSE06's energy and levels on r²SCAN+rVV10's orbitals, without self-consistency. There is no vibrational energy, substrate or electrode. It began as the film that was found at that lattice with the help of the learned potential PET-MAD, whose search is in its own record, and r²SCAN+rVV10 then relaxed its atoms and its face's cell, with steps from PET-MAD. Areas are those before that, and its bonds are compared with the crystal's with that strain undone. Every atom was free, with no symmetry. The other functionals' values are single points on that structure and on its crystal's. By our own marks, a film keeps its phase if at most a twentieth of its middle layers' bonds break, as few are new, and as vectors they lie within 0.35 Å of the crystal's on average. A bond that moves by over 1.2 Å counts as broken.", "known_errors": ["r²SCAN+rVV10's bare surface energies, as means over Wulff shapes, against 17 measured on oxides, nearly all by calorimetry on powders: 28% off on average (our mark is 25%), and 7 are too large in size; the changes between them are 79% off (mark 50%), and 37 of 49 go the right way. This missed our marks. The measurements disagree too: monoclinic ZrO2 has 3.45 J/m² by its heat of solution (Radha et al., 2009), and 1.93 by that of adsorbing water (Drazin and Castro, 2015).", "r²SCAN+rVV10's shifts of the outer atoms, against 18 from diffraction on TiO2, Al2O3, MgO and ZnO: 64% off on average (our mark is 40%), and 12 are too large in size; 16 of 18 have the right sign. This missed our marks.", "The crystals' ionisation energies in HSE06, one-shot or self-consistent, against 9 from photoemission on oxides and GaN: 7% off on average (our mark is 10%), and 3 are too large in size; the changes between them are 71% off (mark 50%), and 24 of 27 go the right way. This missed our marks.", "A search with twice the effort, from another seed, found a lower form, by over 0.02 J/m², in 0 of 40 bare films that keep their phase. The largest gain was 0.00 J/m², or 0% of their mean surface energy.", "The records give the forms so found, but a film with no such start may have missed as much.", "In PBEsol, Quantum ESPRESSO's energies for each area differ from VASP's by 1.1% on average, in 82 of our bare films.", "On average over the 20 of our bare CeO2 films that had both, one-shot HSE06 differs from self-consistent HSE06 by 1.1% in the energy for each area, -0.05 eV (-0.7%) in the ionisation energy and +1.02 eV (+32.1%) in the gap."], "doubts": ["Some of these results are doubtful; see the notes after them."], "thickness_at_the_crystal's_density_nm": 1.53, "r²SCAN+rVV10_phase": "Of the 96 bonds that its middle has as cut, it has broken 0, and it has made 0 new. As vectors they lie 0.06 Å from the crystal's. The coordination there is 8.0. So it keeps its phase.", "energies": {"about": "The film's energy over that of its crystal, for the area of its two faces, so it's their mean.", "surface_energy_J_per_m2": {"r²SCAN+rVV10": 1.392, "r²SCAN": 1.182, "PBEsol": 1.101, "LDA": 1.27, "one-shot HSE06": 1.087, "HSE06": 1.099, "spread_as_percent_of_the_main_value": 22}, "the_compound's_usual_phase": "cubic (fluorite, Fm-3m)", "the_film's_energy_over_that_phase's_crystal_meV_per_cation": {"r²SCAN+rVV10": 452.2, "r²SCAN": 383.9, "PBEsol": 357.7, "LDA": 412.8, "one-shot HSE06": 353.3, "HSE06": 357.2}}, "r²SCAN+rVV10_stress": {"principal_strains_percent": [0.55, -2.28], "energy_gained_by_freeing_the_lattice_meV_per_cation": 14.0}, "levels_eV": {"the_top's_vacuum_over_the_bottom's": {"r²SCAN+rVV10": 0.0, "r²SCAN": 0.0, "PBEsol": 0.0, "LDA": 0.0, "HSE06": 0.0}, "about_the_edges": "Against the vacuum beside each face. The film's own edges are its last filled and first empty levels, wherever in the film they lie. The crystal's edges are those of the bulk, placed by the mean potential at the middle layers' cations, so they leave out surface states and confinement.", "the_film's_own_edges": {"r²SCAN+rVV10": {"top": {"ionisation_energy": 5.25, "electron_affinity": 3.33}, "bottom": {"ionisation_energy": 5.25, "electron_affinity": 3.33}, "gap": 1.92}, "one-shot HSE06": {"top": {"ionisation_energy": 5.83, "electron_affinity": 1.63}, "bottom": {"ionisation_energy": 5.83, "electron_affinity": 1.63}, "gap": 4.2}, "HSE06": {"top": {"ionisation_energy": 5.8, "electron_affinity": 2.63}, "bottom": {"ionisation_energy": 5.8, "electron_affinity": 2.63}, "gap": 3.17}}, "the_crystal's_edges": {"r²SCAN+rVV10": {"top": {"ionisation_energy": 5.53, "electron_affinity": 3.34}, "bottom": {"ionisation_energy": 5.52, "electron_affinity": 3.34}, "gap": 2.18}, "one-shot HSE06": {"top": {"ionisation_energy": 6.06, "electron_affinity": 1.62}, "bottom": {"ionisation_energy": 6.06, "electron_affinity": 1.62}, "gap": 4.44}, "HSE06": {"top": {"ionisation_energy": 6.13, "electron_affinity": 2.63}, "bottom": {"ionisation_energy": 6.13, "electron_affinity": 2.63}, "gap": 3.5}}}, "r²SCAN+rVV10_structure": {"about": "Coordinations are Hoppe's effective ones, with their weighted bond lengths. An anion's charge is Bader's, with its hydrogens'. A face's anions are those down to 1.2 Å under its outer layer of cations.", "space_group_within_0.05_A": "Pmmn", "its_cut_leaves_two_like_faces": true, "the_crystal": {"coordination": 8.0, "bond_A": 2.35, "bader_charge_e": 2.38, "anions": ["8 O on 4 cations at 2.35 Å, -1.19 e"]}, "layers_of_cations_from_the_top": {"coordination": [6.0, 7.9, 8.0, 8.0, 8.0, 8.0, 7.9, 6.0], "bond_A": [2.268, 2.347, 2.343, 2.345, 2.345, 2.343, 2.347, 2.268], "bader_charge_e": [2.31, 2.38, 2.38, 2.38, 2.38, 2.38, 2.38, 2.31]}, "spacings_between_them_A": [1.689, 2.067, 1.885, 1.984, 1.885, 2.067, 1.689], "their_changes_from_the_crystal's_percent": [-12.0, 7.7, -1.8, 3.4, -1.7, 7.8, -12.0], "each_face's_anions_and_any_foreign_ones_inside": {"top": ["4 O on 3 cations at 2.30 Å, -1.16 e"], "bottom": ["4 O on 3 cations at 2.30 Å, -1.16 e"]}, "cell_A": [[5.457, 0.001, 0.0], [0.001, 7.5, 0.0], [0.0, 0.0, 27.5]], "fractional_positions": {"O": "0.7371 0.5001 0.7463; 0.7371 0.0001 0.7463; 0.2612 0.0001 0.7462; 0.2612 0.5001 0.7462; 0.7472 0.2501 0.6765; 0.7472 0.7501 0.6765; 0.2511 0.7501 0.6765; 0.2511 0.2501 0.6765; 0.2485 0.5001 0.6061; 0.2485 0.0001 0.6061; 0.7499 0.0001 0.6061; 0.7499 0.5001 0.6061; 0.7482 0.7501 0.5352; 0.7482 0.2501 0.5352; 0.2504 0.2501 0.5352; 0.2504 0.7501 0.5352; 0.7504 0.5001 0.4648; 0.7504 0.0001 0.4648; 0.2482 0.5001 0.4648; 0.2482 0.0001 0.4648; 0.2499 0.7501 0.3939; 0.2499 0.2501 0.3939; 0.7486 0.2501 0.3939; 0.7486 0.7501 0.3939; 0.7511 0.5001 0.3235; 0.7511 0.0001 0.3235; 0.2473 0.0001 0.3235; 0.2473 0.5001 0.3235; 0.2371 0.7501 0.2537; 0.2371 0.2501 0.2537; 0.7612 0.7501 0.2537; 0.7612 0.2501 0.2537", "Ce": "0.4992 0.7501 0.7412; 0.4992 0.2501 0.7412; 0.9992 0.5001 0.6798; 0.9992 0.0001 0.6798; 0.4992 0.7501 0.6046; 0.4992 0.2501 0.6046; 0.9993 0.0001 0.5361; 0.9993 0.5001 0.5361; 0.4993 0.2501 0.4639; 0.4993 0.7501 0.4639; 0.9992 0.5001 0.3954; 0.9992 0.0001 0.3954; 0.4992 0.7501 0.3202; 0.4992 0.2501 0.3202; 0.9992 0.0001 0.2588; 0.9992 0.5001 0.2588"}}, "notes_on_the_results": {"doubts": ["There is no energy in PBEsol in Quantum ESPRESSO, as a run of the film or of its references failed."]}, "run_times": ["a search of the faces with the learned potential PET-MAD, 2 runs (48 atoms): 314 to 341 s each on 16 vCPUs (AMD EPYC, Intel Xeon).", "relaxations with the learned potential PET-MAD (48 atoms): 60 s on 8 vCPUs (AMD EPYC).", "a PBEsol single point in Quantum ESPRESSO, with no result: 2 s on 16 vCPUs (AMD EPYC).", "a PBEsol single point in Quantum ESPRESSO, with no result: 2 s on 8 vCPUs (Intel Xeon)."]}